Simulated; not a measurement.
{"formula": "AlC4N2H4Br3", "space_group": "C2/c", "property": "orbital make-up of the electronic states", "method": {"name": "r²SCAN+rVV10, with Löwdin's projections of the states", "program": "our DFT code", "known_error": "In our tests on 61 crystals, our DFT code and VASP agreed within 0.05 eV on a centre and 1 point on a share nine times in ten, but another choice of orbitals often changes a share by 10 to 60% of itself, and typically moves a centre by 0.1 eV, or by 0.3 for an early metal's d and 0.7 for a metal's p."}, "notes": ["Our DFT code projects the states on free atoms' orbitals, made orthogonal by Löwdin's method, and our own script averages over energy, so counts and shares are approximate.", "A shell's centre is the mean energy of the middle 80% of its filled states, over all its element's atoms, and its marks are the means around their 10% and 90% points. Its count includes its share of the bonds, so a formally empty shell has one too.", "Energies are from the valence-band top, and states are counted down to −12 eV. A shell may have gaps between its marks, so its centre is a mean and needn't be a level. Weight in a distant band can pull a mark far out, and the centre too.", "The shares of the highest filled and the lowest empty state are means over any states that are degenerate with them. Those within 0.3 eV can differ, since a flatter band nearby can outweigh that state.", "The rest of the states lies in shells that aren't named, such as most elements' outer s, or in no orbital, as between the atoms.", "These states are calculated without spin–orbit coupling, which would split Br 4p.", "The remaining notes are on the crystal's structure and ground state.", "The gap in r²SCAN+rVV10 is typically 20 to 30% too narrow, by our tests."], "caution": "Some of these results are doubtful; see the notes after them.", "values": {"filled_shells": {"Al 3p": {"electrons_per_atom": 1.0, "centre_eV": -2.72, "lower_mark_eV": -6.2, "upper_mark_eV": -1.1}, "C 2p": {"electrons_per_atom": 2.7, "centre_eV": -5.47, "lower_mark_eV": -10.5, "upper_mark_eV": -1.3}, "N 2p": {"electrons_per_atom": 3.6, "centre_eV": -5.26, "lower_mark_eV": -10.5, "upper_mark_eV": -1.8}, "H 1s": {"electrons_per_atom": 0.7, "centre_eV": -6.02, "lower_mark_eV": -10.3, "upper_mark_eV": -3.5}, "Br 4p": {"electrons_per_atom": 5.5, "centre_eV": -1.02, "lower_mark_eV": -2.7, "upper_mark_eV": -0.2}}, "shares_within_0.3_eV_of_the_valence_band_top_percent": {"Br 4p": 93, "C 2p": 3, "N 2p": 2, "the rest": 1}, "shares_within_0.3_eV_of_the_conduction_band_bottom_percent": {"N 2p": 51, "C 2p": 42, "Br 4p": 3, "Al 3p": 1, "the rest": 4}, "shares_of_the_highest_filled_state_percent": {"Br 4p": 95, "N 2p": 2, "C 2p": 2, "Al 3p": 1, "the rest": 1}, "shares_of_the_lowest_empty_state_percent": {"N 2p": 50, "C 2p": 42, "Br 4p": 2, "Al 3p": 2, "the rest": 4}}, "structure": {"cell": {"a": 11.09, "b": 6.696, "c": 11.673, "beta": 103.91}, "sites": [["Al", "4e", 0, 0.2142, 0.25], ["C", "8f", 0.1691, 0.0998, 0.4857], ["C", "8f", 0.2361, 0.384, 0.4131], ["N", "8f", 0.1548, 0.2331, 0.3981], ["H", "8f", 0.1051, 0.0245, 0.9746], ["H", "8f", 0.2258, 0.4943, 0.3438], ["Br", "4e", 0, 0.8666, 0.25], ["Br", "8f", 0.1141, 0.3655, 0.1291]], "relaxed_in": "r²SCAN+rVV10", "starting_structure": "a measured one from the Crystallography Open Database"}, "ground_state": {"method": "r²SCAN+rVV10", "program": "our DFT code", "energy_above_hull_meV_per_atom": 199, "magnetic_order": "none"}, "notes_on_the_results": {"notes": ["What a shell has below the lowest energy that is counted, as in the 2s bands of N, O and F, is left out, so its count can be short. That limit may run through a band here, so the marks and centres of C 2p, N 2p and H 1s may depend on it."]}, "run_times": {"this_property": ["Our DFT code, r²SCAN+rVV10 single point with density of states (28 atoms, 75 k-points, 500-point k-mesh for the density of states): 38 s on 16 vCPUs (AMD EPYC)."]}}